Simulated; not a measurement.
{"material": "amorphous Al₀.₉La₀.₁O₁.₅ on monolayer MoS₂", "family": "amorphous insulators on monolayer channels", "design": {"channel": "MoS2", "host": "Al", "guest": "La", "share": 0.1, "nitrogen": 0}, "what": "one periodic stack of amorphous Al₀.₉La₀.₁O₁.₅ and monolayer MoS₂, with two interfaces", "formula": "Al47La5Mo12H8O82S24", "method": "A stack is periodic, with one perfect trigonal prismatic sheet of 12 formula units between the two faces of a film of the insulator. The film was melted and quenched alone by the learned potential PET-MAD, with every mass set to 25 u, and four hydrogens on each face, which extra anions balance (two H₂O in an oxide). Restraints kept it within 21 Å, the anions apart, and each hydrogen on an anion near its face. That potential, with D3's dispersion, laid the sheet on the film and set the stack's height. Then r²SCAN+rVV10 relaxed its atoms for up to about eight steps at Γ, and r²SCAN at one other k-point lined up the sheet and the film's middle by the potentials at their atoms. The insulator's edges are medians over 6 cells of the glass alone, which PET-MAD quenched and r²SCAN relaxed. They are from PBE0 with 1/ε∞ of exact exchange, in one snapshot of PET-MAD's zero-point and 300 K vibrations. The sheet is cut from the 2H crystal, as r²SCAN+rVV10 relaxes that. Its edges are the free sheet's in HSE06, each moved as spin–orbit coupling moves r²SCAN's. The code is our DFT code, but for the crystal, the spin–orbit shifts and the glass's ε∞, which are VASP's.", "check_against_measurements": {"summary": "This method failed its check, against 20 barriers for holes by photoemission on MoS₂ and WS₂ of one or more layers. A change of insulator was 1.31 eV off (root mean square), where 0.5 was allowed and predicting no change gives 1.28. The values were 1.0 eV off, and the worst, one each of TiO₂ and ZnO, 2.5 eV. Three changes of channel on silica were 0.95 eV off, against 0.57. Six conduction edges by internal photoemission were from 0.4 eV too low to 1.4 eV too high. These figures are from before hydrogen was tethered to the anions in the melt. The channel's gap, which the barrier for electrons subtracts, is unchecked, as are the density, the permittivity and the bonds.", "properties": {}}, "caveats": ["The barriers rest on the dipoles of the film's faces, which the potential and the assumed amount of hydrogen set, and the standard errors leave that out. The potential feels no long-range field, and nothing keeps a film unpolarised. So a stack's barriers are for the film's middle, between faces whose own can differ by 2 eV. An insulator that is grown on a sheet may meet it quite differently, and its screening of the sheet's gap isn't included.", "A stack has a gap if r²SCAN gives it over 0.3 eV at its one k-point. The others are averaged in, and the mean is unsound if they are the majority.", "By our own rule, a cell is partly crystallised if its cations' strongest Bragg peak is over half a perfect crystal's. Glassy ones have 0.15 to 0.4 of it, and some lie between.", "The hybrid's gaps of these glasses can miss those of real films by about 2 eV either way. Silica's is 9.9 eV against a measured 8.9 (Afanas'ev and Stesmans, 2000).", "The quick quench leaves defects in some films, such as molecules of water, or silicon with under four anions."], "against_photoemission": "This very pair wasn't compared. In the check's Al₂O₃ on monolayer MoS₂, the insulator's conduction edge over the channel's valence edge is 0.31 eV above one group's measured value, and the barrier for holes is 0.61 eV below one group's measured value. In the check's Al₂O₃ on multilayer MoS₂, the barrier for holes is within 0.1 eV of the median of 2 series of measurements (whose values span 0.0 eV). This design may miss by another amount.", "this_stack": {"electron_barrier_ev": 1.799, "hole_barrier_ev": 3.175, "r2scan_gap_at_one_k_point_ev": 2.138}, "mean_of_all_stacks": {"electron_barrier_ev": 2.324, "hole_barrier_ev": 2.651, "percent_with_a_gap": 100.0}, "partly_crystallised": false, "strongest_bragg_peak_of_the_cations": 0.188, "closest_pair_across_without_hydrogen": {"atoms": "S–O", "angstrom": 3.04}, "hydrogens_on_no_anion": 0, "oxygens_with_two_or_more_hydrogens": 1, "quench_ps": 14.4, "structure_from_learned_potential": {"lattice_angstrom": [[11.0, 0.0, 0.0], [-5.5, 9.526, 0.0], [0.0, 0.0, 27.771]], "sites_fractional": [["Mo", 0.1762, 0.6728, 0.0603], ["S", 0.8431, 0.3401, 0.0044], ["S", 0.843, 0.3405, 0.1163], ["Mo", 0.3425, 0.0062, 0.0603], ["S", 0.0098, 0.6729, 0.0042], ["S", 0.0096, 0.6734, 0.1161], ["Mo", 0.176, 0.1735, 0.0602], ["S", 0.8427, 0.8405, 0.0043], ["S", 0.8433, 0.8407, 0.1162], ["Mo", 0.3433, 0.5079, 0.0604], ["S", 0.0094, 0.1734, 0.0044], ["S", 0.0095, 0.1736, 0.1163], ["Mo", 0.5101, 0.8405, 0.0603], ["S", 0.1762, 0.5063, 0.0045], ["S", 0.1759, 0.507, 0.1164], ["Mo", 0.5107, 0.3406, 0.0608], ["S", 0.1765, 0.0072, 0.0041], ["S", 0.1757, 0.007, 0.1159], ["Mo", 0.6765, 0.674, 0.0604], ["S", 0.345, 0.341, 0.0051], ["S", 0.3426, 0.3414, 0.1161], ["Mo", 0.8427, 0.007, 0.0603], ["S", 0.5102, 0.674, 0.0044], ["S", 0.5104, 0.6748, 0.1163], ["Mo", 0.677, 0.1735, 0.0603], ["S", 0.343, 0.8397, 0.0044], ["S", 0.3429, 0.8399, 0.1161], ["Mo", 0.8433, 0.5066, 0.0603], ["S", 0.5099, 0.1737, 0.0046], ["S", 0.5099, 0.1729, 0.1163], ["Mo", 0.0095, 0.8398, 0.0601], ["S", 0.6766, 0.5072, 0.0046], ["S", 0.6775, 0.5082, 0.1163], ["Mo", 0.0095, 0.34, 0.0604], ["S", 0.6765, 0.0072, 0.0043], ["S", 0.6765, 0.0073, 0.1163], ["O", 0.3744, 0.1186, 0.3425], ["O", 0.6897, 0.9338, 0.4765], ["O", 0.968, 0.9951, 0.6544], ["O", 0.8595, 0.2839, 0.7613], ["Al", 0.8467, 0.2101, 0.702], ["O", 0.0802, 0.1956, 0.5867], ["O", 0.1895, 0.5395, 0.6536], ["Al", 0.7209, 0.5488, 0.5031], ["O", 0.5031, 0.9844, 0.5031], ["O", 0.3217, 0.4555, 0.824], ["Al", 0.5832, 0.294, 0.4451], ["O", 0.9328, 0.7253, 0.3742], ["O", 0.4995, 0.7154, 0.4209], ["Al", 0.0486, 0.3348, 0.2921], ["O", 0.426, 0.7948, 0.6925], ["Al", 0.0889, 0.1282, 0.6935], ["O", 0.2122, 0.3797, 0.2606], ["O", 0.8978, 0.0109, 0.8115], ["O", 0.1896, 0.9432, 0.3917], ["O", 0.8832, 0.8533, 0.7486], ["Al", 0.3131, 0.1473, 0.774], ["O", 0.8732, 0.5818, 0.531], ["O", 0.3278, 0.192, 0.2149], ["Al", 0.3277, 0.4775, 0.3123], ["O", 0.1466, 0.106, 0.2918], ["Al", 0.5082, 0.2912, 0.3292], ["Al", 0.2717, 0.2551, 0.2606], ["O", 0.3735, 0.0327, 0.7668], ["O", 0.9951, 0.9939, 0.361], ["Al", 0.6083, 0.9054, 0.6954], ["Al", 0.0351, 0.9712, 0.7895], ["Al", 0.1476, 0.8722, 0.6157], ["Al", 0.9613, 0.6507, 0.6796], ["Al", 0.4106, 0.3877, 0.5083], ["O", 0.3388, 0.7199, 0.478], ["Al", 0.2031, 0.2742, 0.8489], ["O", 0.1434, 0.5642, 0.7824], ["O", 0.9595, 0.5749, 0.6232], ["Al", 0.0397, 0.8353, 0.4295], ["O", 0.8935, 0.8735, 0.4455], ["Al", 0.5721, 0.7539, 0.3623], ["Al", 0.8532, 0.8454, 0.6876], ["O", 0.9009, 0.9827, 0.5379], ["O", 0.6947, 0.0782, 0.6685], ["O", 0.7634, 0.1407, 0.5609], ["Al", 0.1785, 0.4908, 0.8313], ["O", 0.0766, 0.8387, 0.8048], ["O", 0.4131, 0.3332, 0.7605], ["O", 0.2464, 0.843, 0.5743], ["Al", 0.5659, 0.372, 0.6102], ["O", 0.1529, 0.9501, 0.4807], ["Al", 0.8252, 0.723, 0.3271], ["O", 0.3943, 0.5362, 0.525], ["O", 0.2093, 0.198, 0.4021], ["La", 0.3733, 0.0605, 0.5368], ["Al", 0.6327, 0.6182, 0.651], ["Al", 0.1269, 0.3051, 0.4041], ["O", 0.4002, 0.5337, 0.7181], ["Al", 0.9552, 0.0201, 0.3009], ["Al", 0.7416, 0.8552, 0.7811], ["Al", 0.5279, 0.6662, 0.5607], ["Al", 0.4983, 0.8654, 0.4522], ["O", 0.6887, 0.9607, 0.7516], ["O", 0.4103, 0.326, 0.5783], ["O", 0.8729, 0.4387, 0.3679], ["O", 0.1932, 0.5584, 0.8877], ["O", 0.1575, 0.8764, 0.2225], ["O", 0.408, 0.365, 0.3041], ["Al", 0.4545, 0.5276, 0.7804], ["O", 0.9441, 0.5684, 0.731], ["Al", 0.8659, 0.6377, 0.5884], ["O", 0.7423, 0.5457, 0.4403], ["O", 0.4087, 0.1396, 0.4458], ["Al", 0.7298, 0.1912, 0.6161], ["O", 0.9635, 0.4223, 0.2764], ["Al", 0.8756, 0.987, 0.4033], ["O", 0.6792, 0.5521, 0.5946], ["O", 0.0507, 0.4409, 0.5588], ["Al", 0.3636, 0.6239, 0.6685], ["Al", 0.8342, 0.4345, 0.3056], ["Al", 0.3972, 0.3777, 0.7012], ["O", 0.1645, 0.3894, 0.3472], ["O", 0.4357, 0.6512, 0.3229], ["O", 0.8222, 0.5868, 0.2881], ["O", 0.5862, 0.8397, 0.5689], ["O", 0.977, 0.8208, 0.5905], ["O", 0.6792, 0.6835, 0.5179], ["La", 0.2445, 0.8111, 0.7477], ["O", 0.1964, 0.128, 0.8223], ["O", 0.1815, 0.4277, 0.4517], ["O", 0.5504, 0.4317, 0.6689], ["O", 0.4494, 0.4713, 0.4465], ["O", 0.6609, 0.6512, 0.3603], ["Al", 0.9547, 0.4721, 0.7766], ["Al", 0.8959, 0.5712, 0.4058], ["O", 0.6027, 0.2388, 0.6068], ["O", 0.5697, 0.372, 0.503], ["O", 0.7105, 0.2494, 0.4423], ["La", 0.7397, 0.1693, 0.373], ["O", 0.1989, 0.0514, 0.602], ["Al", 0.3739, 0.0219, 0.3942], ["O", 0.8914, 0.3116, 0.6481], ["O", 0.2488, 0.2626, 0.6674], ["Al", 0.6435, 0.9839, 0.5327], ["O", 0.6084, 0.6822, 0.7915], ["O", 0.031, 0.6728, 0.4462], ["Al", 0.0023, 0.0004, 0.5884], ["O", 0.9474, 0.1707, 0.4195], ["O", 0.5586, 0.3607, 0.3879], ["O", 0.2145, 0.2819, 0.9098], ["O", 0.9223, 0.1589, 0.3014], ["Al", 0.2351, 0.1192, 0.4538], ["O", 0.8478, 0.8479, 0.2855], ["O", 0.658, 0.2927, 0.3077], ["O", 0.0621, 0.2982, 0.8256], ["O", 0.6773, 0.7938, 0.6753], ["O", 0.1516, 0.0637, 0.7379], ["Al", 0.3611, 0.5743, 0.4595], ["O", 0.1201, 0.8139, 0.6756], ["O", 0.7173, 0.9293, 0.3711], ["La", 0.9934, 0.2425, 0.5158], ["O", 0.2552, 0.2263, 0.5029], ["Al", 0.0375, 0.463, 0.6205], ["O", 0.8204, 0.6805, 0.6668], ["O", 0.4889, 0.9612, 0.401], ["Al", 0.5928, 0.5274, 0.407], ["La", 0.1329, 0.6584, 0.5163], ["O", 0.9072, 0.4995, 0.8332], ["Al", 0.2447, 0.2315, 0.6037], ["Al", 0.7907, 0.8577, 0.4966], ["O", 0.9798, 0.1754, 0.7235], ["Al", 0.1847, 0.0742, 0.3525], ["Al", 0.9304, 0.1769, 0.7872], ["O", 0.476, 0.6049, 0.6232], ["H", 0.2178, 0.9772, 0.2192], ["H", 0.4033, 0.2484, 0.1934], ["H", 0.2152, 0.8379, 0.2129], ["H", 0.8654, 0.6312, 0.258], ["H", 0.8186, 0.4378, 0.8479], ["H", 0.1225, 0.5812, 0.8967], ["H", 0.0007, 0.7469, 0.8139], ["H", 0.2173, 0.364, 0.9233]]}, "structure_after_r2scan": {"lattice_angstrom": [[11.0, 0.0, 0.0], [-5.5, 9.526, 0.0], [0.0, 0.0, 27.771]], "sites_fractional": [["Mo", 0.1848, 0.6894, 0.081], ["S", 0.8528, 0.3567, 0.0246], ["S", 0.8518, 0.3561, 0.1372], ["Mo", 0.3512, 0.0229, 0.0808], ["S", 0.0183, 0.6892, 0.0247], ["S", 0.0178, 0.6894, 0.1372], ["Mo", 0.1851, 0.1895, 0.0808], ["S", 0.8514, 0.8562, 0.0247], ["S", 0.8521, 0.8562, 0.1373], ["Mo", 0.3517, 0.5238, 0.0808], ["S", 0.0185, 0.1897, 0.0248], ["S", 0.0188, 0.1895, 0.1375], ["Mo", 0.5186, 0.8566, 0.081], ["S", 0.1847, 0.523, 0.0247], ["S", 0.1852, 0.5234, 0.1374], ["Mo", 0.5184, 0.3567, 0.0808], ["S", 0.1849, 0.0231, 0.0244], ["S", 0.1839, 0.0221, 0.1368], ["Mo", 0.685, 0.6898, 0.0811], ["S", 0.3517, 0.3568, 0.0247], ["S", 0.3515, 0.3578, 0.1367], ["Mo", 0.852, 0.0228, 0.0811], ["S", 0.5187, 0.6902, 0.0247], ["S", 0.5183, 0.69, 0.1373], ["Mo", 0.6862, 0.1898, 0.0806], ["S", 0.3515, 0.8561, 0.0248], ["S", 0.3515, 0.8566, 0.1372], ["Mo", 0.8517, 0.5226, 0.0809], ["S", 0.5185, 0.1898, 0.0245], ["S", 0.5201, 0.1896, 0.1362], ["Mo", 0.0182, 0.8561, 0.0807], ["S", 0.6851, 0.5233, 0.0248], ["S", 0.6851, 0.5229, 0.1373], ["Mo", 0.0187, 0.3565, 0.0812], ["S", 0.6855, 0.0226, 0.0246], ["S", 0.6855, 0.0233, 0.1372], ["O", 0.3705, 0.1181, 0.3357], ["O", 0.6869, 0.9308, 0.4704], ["O", 0.9639, 0.9878, 0.6493], ["O", 0.8601, 0.2802, 0.7561], ["Al", 0.8435, 0.2029, 0.6968], ["O", 0.0778, 0.1898, 0.5817], ["O", 0.1878, 0.5311, 0.6468], ["Al", 0.7185, 0.5458, 0.4955], ["O", 0.5007, 0.9829, 0.4964], ["O", 0.3199, 0.4479, 0.8202], ["Al", 0.5778, 0.289, 0.4377], ["O", 0.9291, 0.7248, 0.3667], ["O", 0.4992, 0.7146, 0.4146], ["Al", 0.0467, 0.337, 0.2851], ["O", 0.4224, 0.7875, 0.6865], ["Al", 0.0857, 0.1207, 0.6882], ["O", 0.2125, 0.3824, 0.2543], ["O", 0.8937, 0.0059, 0.8062], ["O", 0.1851, 0.9436, 0.3854], ["O", 0.8789, 0.8473, 0.7435], ["Al", 0.3083, 0.1407, 0.7691], ["O", 0.8691, 0.5746, 0.5238], ["O", 0.3582, 0.1897, 0.2247], ["Al", 0.3249, 0.4822, 0.3066], ["O", 0.1417, 0.1111, 0.2852], ["Al", 0.5047, 0.2905, 0.322], ["Al", 0.2755, 0.2603, 0.2567], ["O", 0.3675, 0.0251, 0.7615], ["O", 0.9898, 0.9912, 0.3534], ["Al", 0.6049, 0.8989, 0.689], ["Al", 0.0306, 0.965, 0.7846], ["Al", 0.1429, 0.8654, 0.6089], ["Al", 0.9596, 0.6452, 0.6734], ["Al", 0.4064, 0.384, 0.5004], ["O", 0.3368, 0.7184, 0.4712], ["Al", 0.2025, 0.2672, 0.8459], ["O", 0.1434, 0.5591, 0.7804], ["O", 0.9569, 0.569, 0.6169], ["Al", 0.0354, 0.8326, 0.4226], ["O", 0.8914, 0.8733, 0.4387], ["Al", 0.5696, 0.7545, 0.3558], ["Al", 0.8491, 0.8375, 0.6826], ["O", 0.8983, 0.9777, 0.5321], ["O", 0.6926, 0.0722, 0.6625], ["O", 0.7626, 0.1368, 0.5547], ["Al", 0.177, 0.4833, 0.8289], ["O", 0.0727, 0.8334, 0.8004], ["O", 0.41, 0.3269, 0.7554], ["O", 0.239, 0.8355, 0.5665], ["Al", 0.5627, 0.3652, 0.6037], ["O", 0.1494, 0.9473, 0.4739], ["Al", 0.8232, 0.7257, 0.3195], ["O", 0.3931, 0.533, 0.5183], ["O", 0.2048, 0.1967, 0.3943], ["La", 0.3648, 0.0552, 0.5291], ["Al", 0.6299, 0.6111, 0.6451], ["Al", 0.1241, 0.3051, 0.3974], ["O", 0.397, 0.5267, 0.7125], ["Al", 0.9501, 0.0216, 0.2938], ["Al", 0.7374, 0.8508, 0.7756], ["Al", 0.5255, 0.6622, 0.5547], ["Al", 0.4965, 0.8646, 0.4455], ["O", 0.6864, 0.9559, 0.7449], ["O", 0.4066, 0.3173, 0.5714], ["O", 0.8704, 0.4386, 0.3594], ["O", 0.1929, 0.5454, 0.8862], ["O", 0.1664, 0.8743, 0.2486], ["O", 0.4059, 0.3717, 0.3014], ["Al", 0.4497, 0.5202, 0.7754], ["O", 0.957, 0.5692, 0.7251], ["Al", 0.8631, 0.6298, 0.5813], ["O", 0.7407, 0.5477, 0.4327], ["O", 0.4039, 0.1361, 0.4382], ["Al", 0.7281, 0.1855, 0.6102], ["O", 0.9616, 0.4238, 0.2678], ["Al", 0.8731, 0.9862, 0.3965], ["O", 0.6775, 0.5459, 0.589], ["O", 0.0468, 0.4346, 0.5526], ["Al", 0.3615, 0.617, 0.6625], ["Al", 0.8309, 0.4346, 0.2972], ["Al", 0.3943, 0.3705, 0.6959], ["O", 0.1601, 0.3924, 0.3408], ["O", 0.4318, 0.6565, 0.3163], ["O", 0.8167, 0.5868, 0.281], ["O", 0.5816, 0.8354, 0.5624], ["O", 0.971, 0.8133, 0.5849], ["O", 0.6777, 0.6802, 0.5118], ["La", 0.2403, 0.804, 0.7423], ["O", 0.192, 0.1214, 0.8173], ["O", 0.1788, 0.4268, 0.4454], ["O", 0.5454, 0.424, 0.6625], ["O", 0.4451, 0.4686, 0.4385], ["O", 0.6576, 0.6513, 0.3529], ["Al", 0.9561, 0.4685, 0.7716], ["Al", 0.8925, 0.5703, 0.3977], ["O", 0.6003, 0.2325, 0.6008], ["O", 0.5659, 0.3698, 0.4949], ["O", 0.7057, 0.2459, 0.434], ["La", 0.7367, 0.1682, 0.3651], ["O", 0.1947, 0.0445, 0.596], ["Al", 0.369, 0.0181, 0.3865], ["O", 0.889, 0.3059, 0.6428], ["O", 0.2462, 0.2539, 0.6621], ["Al", 0.64, 0.9809, 0.5265], ["O", 0.6014, 0.6782, 0.786], ["O", 0.0272, 0.6699, 0.4386], ["Al", 0.9974, 0.9943, 0.5832], ["O", 0.9457, 0.1692, 0.413], ["O", 0.5577, 0.3591, 0.3809], ["O", 0.222, 0.269, 0.9065], ["O", 0.9187, 0.1619, 0.2958], ["Al", 0.2304, 0.1156, 0.4455], ["O", 0.8427, 0.8497, 0.2777], ["O", 0.6544, 0.2927, 0.2995], ["O", 0.06, 0.2914, 0.8228], ["O", 0.674, 0.7869, 0.6692], ["O", 0.1472, 0.0565, 0.733], ["Al", 0.3599, 0.5734, 0.4527], ["O", 0.1175, 0.8091, 0.6689], ["O", 0.7151, 0.9295, 0.3644], ["La", 0.9949, 0.2368, 0.5101], ["O", 0.2501, 0.223, 0.4948], ["Al", 0.0344, 0.4561, 0.6146], ["O", 0.8157, 0.6713, 0.6631], ["O", 0.4839, 0.9575, 0.3936], ["Al", 0.59, 0.5261, 0.3993], ["La", 0.1284, 0.6502, 0.5086], ["O", 0.9006, 0.4938, 0.827], ["Al", 0.2427, 0.2256, 0.5983], ["Al", 0.7883, 0.8547, 0.4902], ["O", 0.9785, 0.1703, 0.7185], ["Al", 0.1797, 0.0718, 0.3449], ["Al", 0.9316, 0.174, 0.7825], ["O", 0.474, 0.5997, 0.617], ["H", 0.2327, 0.9696, 0.2389], ["H", 0.4457, 0.2362, 0.2077], ["H", 0.2101, 0.8206, 0.2397], ["H", 0.846, 0.6247, 0.249], ["H", 0.8083, 0.4362, 0.8397], ["H", 0.1228, 0.5644, 0.8986], ["H", 0.999, 0.7414, 0.8102], ["H", 0.2314, 0.3491, 0.9236]]}, "definitions": "The barrier for holes is the channel's valence edge less the insulator's, and that for electrons is the insulator's conduction edge less the channel's. By our own rule, the glass's valence edge passes over one filled level for every 20 anions, which in oxides usually puts it 0.2 to 0.7 eV under the highest, and with nitrogen can put it further. Its conduction edge passes over up to as many empty levels that are spread over fewer than ten atoms.", "run_times": ["r²SCAN and HSE06 on the channel in our DFT code, 2 runs (3 to 12 atoms): 8 to 30 s each on 16 vCPUs (AMD EPYC, Intel Xeon).", "melt, quench and vibrations of the glass with PET-MAD, 6 runs (120 atoms): 2,777 to 2,895 s each on 4 vCPUs (AMD EPYC).", "r²SCAN relaxation of the glass in our DFT code, 6 runs (120 atoms): 106 to 367 s each on 16 vCPUs (AMD EPYC, Intel Xeon).", "levels of the glass in our DFT code, once with HSE06 and twice with dielectric-dependent PBE0, 6 runs (120 atoms): 172 to 497 s each on 16 vCPUs (AMD EPYC, Intel Xeon).", "melt and quench of the film with PET-MAD, 16 runs (142 atoms): 2,081 to 4,354 s each on 4 vCPUs (AMD EPYC).", "relaxation of the sheet on the film with PET-MAD and D3, 16 runs (178 atoms): 449 to 817 s each on 4 vCPUs (AMD EPYC).", "r²SCAN+rVV10 relaxation of the stack in our DFT code, 16 runs (178 atoms): 58 to 168 s each on 16 vCPUs (AMD EPYC, Intel Xeon)."]}